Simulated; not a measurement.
{"formula": "Ba2MnPaS5", "space_group": "Cmc2_1", "property": "magnetic ground state among collinear orders", "method": {"name": "r²SCAN+rVV10", "program": "dft", "known_error": "On compounds of Ce, Yb and the actinides in our tests, it told rightly whether a magnet has a net moment or is an antiferromagnet in 29 of 41, and gave moments to 30 of 43 that have no magnetic order. Its competing phases and elements may have used any of our builds. Put on one zero, their energies agreed within 0.13 meV per atom in nine of ten, but about one magnetic run in fifty ended in another state."}, "notes": ["The moments are spins alone, and a site's is that within a sphere whose radius is about 0.4 of its atom's shortest bond.", "A label such as S3 counts that element's sites, in the structure's order.", "The values with spin–orbit coupling rest on a further run, with no atom moved and the spins started along c. All the others leave it out.", "Few compounds of Pa have been made, so a missing competing phase is likelier than usual.", "A partly filled 5f shell has several states in r²SCAN, and a calculation can end in one that is up to 0.1 eV per atom above the lowest, with another gap and another ranking of the magnetic orders.", "The moments on protactinium are the spins alone, without the orbital moment, which opposes the spin and is usually as large or larger. The real moments on protactinium, and their order, may be quite different, or they may vanish.", "The fillings of the 5f orbitals in these states weren't compared, so some of the difference between them may not be a coupling of the spins.", "r²SCAN puts the filled 5f levels of protactinium too high and the empty ones too low, so the real gap may be much wider than r²SCAN's.", "The ground state's band edges weren't searched for again with spin–orbit coupling, so its gap with that may be too wide. The ground state's two gaps alone don't show whether spin–orbit coupling has inverted the bands.", "With spin–orbit coupling a gap in r²SCAN+rVV10 is usually too narrow, unless the bands are inverted, so it needn't be nearer the real one than the gap without."], "caution": "Some of these results are doubtful; see the notes after them.", "structure": {"cell": {"a": 4.194, "b": 17.781, "c": 12.787}, "sites": [["Ba", "4a", 0, 0.1084, 0], ["Ba", "4a", 0, 0.1242, 0.3648], ["Mn", "4a", 0, 0.4485, 0.2456], ["Pa", "4a", 0, 0.2034, 0.6663], ["S", "4a", 0, 0.0492, 0.6526], ["S", "4a", 0, 0.2907, 0.0262], ["S", "4a", 0, 0.3121, 0.3093], ["S", "4a", 0, 0.3525, 0.68], ["S", "4a", 0, 0.5028, 0.4109]], "relaxed_in": "r²SCAN+rVV10", "starting_structure": "a calculated one from the Alexandria database"}, "values": {"magnetic_order": "antiferromagnetic", "kind_of_order_is_decided_in_this_method": true, "net_moment_μB_per_formula_unit": 0.0, "site_moments_μB": {"Mn": [4.05, -4.05], "Pa": [0.9, -0.9], "S3": [0.03, -0.03], "S5": [0.04, -0.04]}, "with_spin_orbit": {"sizes_of_spin_moments_μB": {"Mn": 4.05, "Pa": 0.81}}, "without_it_on_the_same_k_points": {"sizes_of_spin_moments_μB": {"Mn": 4.05, "Pa": 0.9}}, "list_of_orders_from_another_structure_or_filling": [{"order": "the ground state's order (spins opposed in half of the Mn–Pa pairs at 3.56 Å, none of the Mn–Mn pairs at 6.68 Å and half of the Mn–Pa pairs at 6.94 Å)", "energy_meV_per_magnetic_atom": -49}, {"order": "spins opposed in half of the Mn–Pa pairs at 3.56 Å, half of the Mn–Mn pairs at 6.68 Å and all of the Mn–Pa pairs at 6.94 Å", "energy_meV_per_magnetic_atom": -49}, {"order": "spins opposed in half of the Mn–Pa pairs at 3.56 Å, half of the Mn–Mn pairs at 6.68 Å and none of the Mn–Pa pairs at 6.94 Å", "energy_meV_per_magnetic_atom": -48}, {"order": "spins opposed in all of the Mn–Pa pairs at 3.56 Å, none of the Mn–Mn pairs at 6.68 Å and none of the Mn–Pa pairs at 6.94 Å", "energy_meV_per_magnetic_atom": -32}, {"order": "Mn opposed to Pa (spins opposed in all of the Mn–Pa pairs at 3.56 Å, none of the Mn–Mn pairs at 6.68 Å and all of the Mn–Pa pairs at 6.94 Å) (0.6 μB on Pa)", "energy_meV_per_magnetic_atom": -3.3}, {"order": "parallel spins", "energy_meV_per_magnetic_atom": 0}]}, "ground_state": {"method": "r²SCAN+rVV10", "program": "dft", "energy_above_hull_meV_per_atom": 22}, "notes_on_the_results": {"notes": ["By their coarse meshes of k-points, the list's energies can be several meV off.", "The runs in the list of orders had another structure, spin state or filling of the orbitals than the ground state, so their energies don't measure the coupling of its spins.", "Spins are opposed in half of the Mn–Pa pairs at 3.57 Å and in all of the Mn–Mn pairs at 4.19 Å. The spins form (110) layers 1.2 to 1.7 Å apart, three up and three down.", "This is the lowest state found from 16 collinear starts. The list's distances and energies, per Mn or Pa atom, are from rougher runs with fewer k-points, on the structure to which parallel spins first relaxed. With the two compared states relaxed and with the full k-points, this state lies 23 meV per Mn or Pa atom below parallel spins. The list leaves out further states, from −48 up. In the list, the states at −3.3 and 0 are metals.", "Parallel spins gain 41 meV per Mn or Pa atom in another structure, to which an opposed order led, and the comparison allows for that. Much of that gain may come from another filling of the f orbitals, and not from the atoms' moves."]}}